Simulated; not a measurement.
{"formula": "Li2O2", "space_group": "P-62m", "property": "relaxed structure and formation energy", "method": {"name": "r²SCAN", "program": "dft", "known_error": "On oxides and halides in our tests, it missed measured formation enthalpies by 0.07 eV per atom and volumes by 1% on average. Its competing phases and elements may have used one too. Put on one zero, their energies agreed within 0.13 meV per atom in nine of ten, but about one magnetic run in fifty ended in another state."}, "notes": ["A learned potential took the relaxation's first steps, and DFT finished it. No distortion of lower symmetry was looked for, except any that an order of spins or orbitals brings, so the crystal may be unstable against one.", "The hull is built from a list of measured and predicted phases of these elements, in the same method. Most of those were relaxed by a learned potential and then loosely by DFT, which in a few left the potential's cell as it was.", "A label such as Li1 counts that element's sites, in the structure's order.", "The formation energy is relative to bcc Li and O₂ molecules.", "The gap in r²SCAN is typically 20 to 30% too narrow, by our tests."], "values": {"formation_energy_eV_per_atom": -1.513, "energy_above_hull_meV_per_atom": 14, "cohesive_energy_eV_per_atom": 3.72, "band_gap_eV": 2.61, "gap_is_direct": false, "least_direct_gap_eV": 3.54, "density_g_per_cm3": 2.37, "volume_Å3_per_atom": 8.03, "magnetic_order": "none", "dimensions_of_bonding": 3, "is_polar": false, "nearest_neighbours_Å": {"O–O": 1.5, "Li–O": 1.98}, "neighbours": {"Li1": "6 O (4 at 1.98 and 2 at 2.05 Å)", "Li2": "6 O (2 at 2.03 and 4 at 2.10 Å)", "O1": "1 O at 1.50 Å and 6 Li (3 at 2.03 and 3 at 2.05 Å)", "O2": "1 O at 1.52 Å and 6 Li (3 at 1.98 and 3 at 2.10 Å)"}, "shortest_distances_of_other_pairs_Å": {"Li–Li": 2.65}, "lowest_mixture_of_other_formulas": [{"formula": "Li2O", "space_group": "Fm-3m", "share_of_atoms": 0.75, "formation_energy_eV_per_atom": -1.982, "structure_is_from": "the Materials Project"}, {"formula": "O2", "space_group": "C2/m", "share_of_atoms": 0.25, "formation_energy_eV_per_atom": -0.028, "structure_is_from": "the Materials Project"}], "energy_above_that_mixture_meV_per_atom": -20}, "measured": ["Measured on Li2O2 (P63/mmc): density 2.3 g/cm³.", "Measured on Li2O2 (P63/mmc): density 2.297 g/cm³.", "Measured on Li2O2 (P63/mmc): density 2.26 g/cm³.", "Measured on Li2O2 (hexagonal, P63/mmc): formation enthalpy -632.62 kJ/mol (298 K).", "Measured on Li2O2 (P63/mmc): formation enthalpy -634.3 kJ/mol (298.15 K).", "Measured on Li2O2 (P63/mmc): formation enthalpy -151.9 kcal/mol (298 K).", "Measured on Li2O2 (P63/mmc): optical gap 3.0 eV (powder, 295 K, UV/Vis diffuse reflectance).", "Measured on LiO (P63/mmc): volume 8.37 Å³/atom (diffraction).", "Measured on LiO (P63/mmc): volume 8.47 Å³/atom (diffraction)."], "structure": {"cell": {"a": 5.306, "c": 3.953}, "sites": [["Li", "3f", 0.311, 0, 0], ["Li", "3g", 0.6449, 0, 0.5], ["O", "2e", 0, 0, 0.3097], ["O", "4h", "1/3", "2/3", 0.1917]], "relaxed_in": "r²SCAN", "before_relaxation": {"source": "a guess, made by putting other elements into another crystal's structure, and relaxing or resizing it with learned potentials", "space_group": "P-62m", "cell": {"a": 5.307, "c": 3.941}, "sites": [["Li", "3f", 0.3105, 0, 0], ["Li", "3g", 0.6445, 0, 0.5], ["O", "2e", 0, 0, 0.3089], ["O", "4h", "1/3", "2/3", 0.192]]}}, "notes_on_the_results": {"notes": ["Through its 6 O, each Li shares edges with 12 Li, and corners with 6 Li (Li–O–Li 165 to 167°).", "The crystal lies 14 meV per atom above another structure of this formula, one from the Materials Project in space group P6_3/mmc. That structure has a formation energy of −1.528 eV per atom and 8.0 Å³ per atom, and is listed with 8 atoms in its primitive cell. On its own mesh of k-points, that structure's gap is 2.8 eV in r²SCAN.", "The relaxed crystal is itself among the listed phases, one built by analogy with a form of NaO.", "No moments survive from a start with parallel spins.", "The band gap is indirect, from Γ to A. The least direct gap lies at A."]}, "run_times": {"relaxation_and_ground_state": ["The learned potential PET-MAD, first guess at the structure, which DFT may not use (12 atoms): 17 s on 4 vCPUs (AMD EPYC).", "r²SCAN single point, 2 runs (12 atoms): 6 s (490 k-points) and 8 s (150 k-points, spin-polarised) on 4 vCPUs (AMD EPYC).", "r²SCAN relaxation (12 atoms, 150 k-points, 6 steps): 7 s on 4 vCPUs (AMD EPYC).", "r²SCAN single point with band energies, 3 runs (12 atoms, 150 k-points): from 5 s (bands at 13 k-points) to 6 s (bands at 6 k-points) on 4 vCPUs (AMD EPYC), summing to 17 s.", "Together these used 3.7 vCPU-minutes."]}}